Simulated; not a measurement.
{"formula": "Pb7Cl2F12", "space_group": "P-6", "property": "spin–orbit splittings at the band edges", "method": {"name": "r²SCAN with spin–orbit coupling", "program": "dft", "known_error": "In our tests on 11 semiconductors with no atom heavier than tellurium, r²SCAN's split-off energies were typically 5% under the measured ones (in Carrier and Wei, arXiv:cond-mat/0403409), while its gaps are usually too narrow, and its spin splittings have had only one test against measurement (Sakano et al., arXiv:1205.3005)."}, "notes": ["The bands, and so the gap, were made self-consistent with spin–orbit coupling, with no atom moved.", "Coordinates of k are in the reciprocal axes of the conventional cell.", "The remaining notes are on the crystal's structure and ground state.", "Without spin–orbit coupling, the gap in r²SCAN of a halide of Tl or Pb is typically about 10% too narrow.", "With spin–orbit coupling a gap in r²SCAN is usually too narrow, so it needn't be nearer the real one than the gap without."], "values": {"r²SCAN_gap_without_the_coupling_eV": 4.68, "r²SCAN_gap_with_the_coupling_eV": 4.23, "valence_top_at": "A", "conduction_bottom_at": "near k = (0, 0, 0.33)", "valence_spin_splitting_meV": 0, "valence_spin_splitting_coefficient_α_eV_Å": "under 0.05", "conduction_spin_splitting_meV": 250}, "structure": {"cell": {"a": 10.253, "c": 3.972}, "sites": [["Pb", "1a", 0, 0, 0], ["Pb", "3j", 0.4147, 0.1069, 0], ["Pb", "3k", 0.1132, 0.7143, 0.5], ["Cl", "1c", "1/3", "2/3", 0], ["Cl", "1f", "2/3", "1/3", 0.5], ["F", "3j", 0.1135, 0.278, 0], ["F", "3j", 0.432, 0.3836, 0], ["F", "3k", 0.0374, 0.4254, 0.5], ["F", "3k", 0.2073, 0.1302, 0.5]], "relaxed_in": "r²SCAN", "starting_structure": "a measured one from the Crystallography Open Database"}, "ground_state": {"method": "r²SCAN", "program": "dft", "energy_above_hull_meV_per_atom": 0, "magnetic_order": "none"}, "notes_on_the_results": {"notes": ["Without the coupling, neither edge is a threefold level that lies clear of the other bands, so no split-off energy is given.", "Spins at the valence edge: the band's two branches lie within 1 meV of each other. Near A they have no splitting that is linear in k, or one with a coefficient under 0.05 eV Å.", "Spins at the conduction edge: the band's two branches lie 250 meV apart. The edge is a valley away from the k-points at which time reversal makes them meet, so it has no linear coefficient."]}, "run_times": {"this_property": ["r²SCAN+SOC single point with band energies (21 atoms, 54 k-points, with a search for the band edges over many further k-points): 71 s on 16 vCPUs (AMD EPYC)."]}}